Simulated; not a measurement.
{"formula": "IrTe6I3", "space_group": "R-3c", "property": "infrared spectrum", "method": {"name": "r²SCAN+rVV10, from the harmonic vibrations at Γ and the Born charges, with the response to a field in r²SCAN", "program": "dft", "known_error": "In our tests of r²SCAN on 200 measured infrared and Raman lines of 41 crystals, half of the frequencies were within 1.6% and nine in ten within 7%, soft ones worst, but no intensity was compared with a measurement."}, "notes": ["By symmetry, the optical modes are 4A1g + 10Eg, seen in Raman spectra alone; 5A2u + 9Eu, seen in infrared spectra alone; and 4A1u + 6A2g, seen in neither.", "Only a few kinds of bond are examined in naming a mode's motion, so it may also stretch others.", "The lines are at their harmonic, transverse frequencies. Stability away from Γ wasn't calculated. Intensities are areas, averaged over directions and for a mole of the formula as it's written. A relative one has the largest as 100, and is null where symmetry forbids the line. Brackets give the direction of the field that is absorbed. Only the main shares of the kinetic energy are given.", "The values leave out spin–orbit coupling.", "The remaining notes are on the crystal's structure and ground state.", "Without spin–orbit coupling, a narrow gap in r²SCAN+rVV10 of a compound of Sb, Te, Hg or Tl can be too wide as well as too narrow.", "With spin–orbit coupling a gap in r²SCAN+rVV10 is usually too narrow, so it needn't be nearer the real one than the gap without."], "caution": "Some of these results are doubtful; see the notes after them.", "values": {"infrared_active_lines": 14, "strongest_line_cm-1": 66, "its_intensity_km_per_mol": 593, "total_intensity_km_per_mol": 2062, "highest_polar_longitudinal_frequency_cm-1": 179, "lines": [{"frequency_cm-1": 21, "symmetry": "A2g", "relative_intensity": null, "raman_active": false, "kinetic_energy": "I 64%, Te 36%"}, {"frequency_cm-1": 22, "symmetry": "Eu (⊥ c)", "relative_intensity": 0, "raman_active": false, "kinetic_energy": "I 86%"}, {"frequency_cm-1": 24, "symmetry": "A2u (∥ c)", "relative_intensity": 0, "raman_active": false, "kinetic_energy": "I 90%"}, {"frequency_cm-1": 33, "symmetry": "Eg", "relative_intensity": null, "raman_active": true, "kinetic_energy": "I 95%"}, {"frequency_cm-1": 37, "symmetry": "A2g", "relative_intensity": null, "raman_active": false, "kinetic_energy": "I 79%, Te 21%"}, {"frequency_cm-1": 57, "symmetry": "Eu (⊥ c)", "relative_intensity": 0, "raman_active": false, "kinetic_energy": "Te 68%, I 32%"}, {"frequency_cm-1": 59, "symmetry": "A1g", "relative_intensity": null, "raman_active": true, "kinetic_energy": "Te 63%, I 37%"}, {"frequency_cm-1": 60, "symmetry": "Eg", "relative_intensity": null, "raman_active": true, "kinetic_energy": "Te 48%, I 37%"}, {"frequency_cm-1": 66, "symmetry": "A2u (∥ c)", "relative_intensity": 100, "raman_active": false, "kinetic_energy": "I 75%, Te 21%"}, {"frequency_cm-1": 71, "symmetry": "Eg", "relative_intensity": null, "raman_active": true, "kinetic_energy": "Te 52%, I 44%"}, {"frequency_cm-1": 81, "symmetry": "A1u", "relative_intensity": null, "raman_active": false, "kinetic_energy": "I 60%, Te 40%"}, {"frequency_cm-1": 82, "symmetry": "Eg", "relative_intensity": null, "raman_active": true, "kinetic_energy": "Te 48%, I 42%"}, {"frequency_cm-1": 87, "symmetry": "A2g", "relative_intensity": null, "raman_active": false, "kinetic_energy": "Te 54%, I 45%"}, {"frequency_cm-1": 88, "symmetry": "Eu (⊥ c)", "relative_intensity": 28, "raman_active": false, "kinetic_energy": "I 64%, Te 27%"}, {"frequency_cm-1": 92, "symmetry": "A2g", "relative_intensity": null, "raman_active": false, "kinetic_energy": "Te 72%, Ir 17%"}, {"frequency_cm-1": 102, "symmetry": "Eg", "relative_intensity": null, "raman_active": true, "kinetic_energy": "Te 72%, I 27%"}, {"frequency_cm-1": 103, "symmetry": "Eu (⊥ c)", "relative_intensity": 1, "raman_active": false, "kinetic_energy": "I 72%, Te 28%"}, {"frequency_cm-1": 109, "symmetry": "Eg", "relative_intensity": null, "raman_active": true, "kinetic_energy": "Te 52%, I 48%"}, {"frequency_cm-1": 113, "symmetry": "A1g", "relative_intensity": null, "raman_active": true, "kinetic_energy": "I 62%, Te 38%"}, {"frequency_cm-1": 115, "symmetry": "A2u (∥ c)", "relative_intensity": 14, "raman_active": false, "kinetic_energy": "Te 94%"}, {"frequency_cm-1": 115, "symmetry": "Eu (⊥ c)", "relative_intensity": 30, "raman_active": false, "kinetic_energy": "Te 86%"}, {"frequency_cm-1": 118, "symmetry": "A1u", "relative_intensity": null, "raman_active": false, "kinetic_energy": "Te 62%, I 38%"}, {"frequency_cm-1": 123, "symmetry": "Eg", "relative_intensity": null, "raman_active": true, "kinetic_energy": "Te 98%", "motion": "stretches Ir–Te"}, {"frequency_cm-1": 125, "symmetry": "A2u (∥ c)", "relative_intensity": 87, "raman_active": false, "kinetic_energy": "Te 95%"}, {"frequency_cm-1": 126, "symmetry": "Eu (⊥ c)", "relative_intensity": 2, "raman_active": false, "kinetic_energy": "Te 96%", "motion": "stretches Ir–Te"}, {"frequency_cm-1": 138, "symmetry": "Eg", "relative_intensity": null, "raman_active": true, "kinetic_energy": "Te 92%"}, {"frequency_cm-1": 147, "symmetry": "Eu (⊥ c)", "relative_intensity": 0, "raman_active": false, "kinetic_energy": "Te 99%"}, {"frequency_cm-1": 152, "symmetry": "A1g", "relative_intensity": null, "raman_active": true, "kinetic_energy": "Te 100%", "motion": "stretches Ir–Te"}, {"frequency_cm-1": 153, "symmetry": "A1u", "relative_intensity": null, "raman_active": false, "kinetic_energy": "Te 100%", "motion": "stretches Ir–Te"}, {"frequency_cm-1": 154, "symmetry": "Eg", "relative_intensity": null, "raman_active": true, "kinetic_energy": "Te 93%"}, {"frequency_cm-1": 155, "symmetry": "A2g", "relative_intensity": null, "raman_active": false, "kinetic_energy": "Te 78%, Ir 20%"}, {"frequency_cm-1": 155, "symmetry": "Eu (⊥ c)", "relative_intensity": 51, "raman_active": false, "kinetic_energy": "Te 87%"}, {"frequency_cm-1": 161, "symmetry": "A2g", "relative_intensity": null, "raman_active": false, "kinetic_energy": "Ir 61%, Te 39%", "motion": "stretches Ir–Te"}, {"frequency_cm-1": 167, "symmetry": "A1g", "relative_intensity": null, "raman_active": true, "kinetic_energy": "Te 99%"}, {"frequency_cm-1": 167, "symmetry": "A1u", "relative_intensity": null, "raman_active": false, "kinetic_energy": "Te 98%"}, {"frequency_cm-1": 169, "symmetry": "A2u (∥ c)", "relative_intensity": 7, "raman_active": false, "kinetic_energy": "Ir 75%, Te 25%", "motion": "stretches Ir–Te"}, {"frequency_cm-1": 173, "symmetry": "Eu (⊥ c)", "relative_intensity": 26, "raman_active": false, "kinetic_energy": "Ir 60%, Te 40%", "motion": "stretches Ir–Te"}, {"frequency_cm-1": 174, "symmetry": "Eg", "relative_intensity": null, "raman_active": true, "kinetic_energy": "Ir 59%, Te 41%", "motion": "stretches Ir–Te"}]}, "structure": {"cell": {"a": 15.447, "c": 10}, "sites": [["Ir", "6a", 0, 0, 0.25], ["Te", "36f", 0.0684, 0.1632, 0.0959], ["I", "18e", 0.7309, 0, 0.25]], "relaxed_in": "r²SCAN+rVV10", "starting_structure": "a calculated one from the Materials Project"}, "ground_state": {"method": "r²SCAN+rVV10", "program": "dft", "energy_above_hull_meV_per_atom": 0, "magnetic_order": "none"}, "notes_on_the_results": {"notes": ["The second strongest line, at 125 cm⁻¹, is 87% as strong as the strongest, so a small error could make them change places.", "The Born charges, as means over directions and each element's atoms, are −0.96 for Ir, 1.27 for Te and −2.23 for I. A line's dipole needn't follow from the mean Born charges, since their principal values run from −2.10 to −0.38 for Ir, from −1.72 to 5.29 for Te and from −3.26 to −0.21 for I.", "The remaining notes are on the crystal's structure and ground state.", "The ground state's band edges weren't searched for again with spin–orbit coupling, so its gap with that may be too wide."]}, "run_times": {"this_property": ["r²SCAN+rVV10 finite-difference Γ-point phonons with their ground state (20 atoms, 32 k-points): 3.0 min on 16 vCPUs (Intel Xeon).", "r²SCAN DFPT permittivity and Born charges with their ground state (20 atoms, 32 k-points, further k-points of its own for the field's response): 2.4 min on 16 vCPUs (AMD EPYC).", "Together these used 85 vCPU-minutes."]}}